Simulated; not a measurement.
{"formula": "Sb2Te3", "space_group": "R-3m", "property": "relaxed structure and ground state", "method": {"name": "rev-vdW-DF2", "program": "VASP 6.6.1", "in_general": "The crystal is relaxed with density functional theory in VASP, a plane-wave PAW code, using rev-vdW-DF2, a nonlocal van der Waals functional, with spin. DFT starts from a learned potential's guess (PET-MAD or PET-OMat) where that lies near the starting structure, and from the starting structure too where the guess goes far. A few collinear magnetic orders are tried wherever a moment survives, and the relaxation keeps the starting symmetry unless such an order lowers it. All this is at 0 K, for perfectly ordered crystals, without zero-point energy, spin–orbit coupling or a Hubbard U. VASP gives the energies, forces and stresses, and our own optimiser moves the atoms and the cell, with the stress corrected for the finite cutoff."}, "structure": {"cell": {"a": 4.321, "c": 30.377}, "sites": [["Sb", "6c", 0, 0, 0.3986], ["Te", "3a", 0, 0, 0], ["Te", "6c", 0, 0, 0.2115]], "relaxed_in": "rev-vdW-DF2", "starting_structure": "a measured one from the Crystallography Open Database", "before_relaxation": {"space_group": "R-3m", "cell": {"a": 4.264, "c": 30.458}, "sites": [["Sb", "6c", 0, 0, 0.3988], ["Te", "3a", 0, 0, 0], ["Te", "6c", 0, 0, 0.2128]]}}, "values": {"volume_Å3_per_atom": 32.74, "density_g_per_cm3": 6.35, "formation_energy_eV_per_atom": -0.118, "band_gap_eV": 0.0, "magnetic_order": "none"}, "measured": ["Measured at 302 K: a = 4.264 Å and c = 30.458 Å (Anderson and Krause, Acta Crystallographica B, 1974; COD 9007590). The relaxed volume is 2.4% larger. In the measured cell, the relaxed fractional coordinates put every atom within 0.04 Å of its measured place."], "notes_on_the_results": {"notes": ["Relaxed Sb₂Te₃: space group R-3m, 5 atoms in the primitive cell, 32.74 Å³ per atom, 6.35 g/cm³", "Neighbours: Sb has 6 Te (3 at 3.03 and 3 at 3.19 Å) [SbTe₆ octahedron, angles 85 to 92°]. Te1 has 6 Sb at 3.19 Å. Te2 has 3 Sb at 3.03 Å.", "The strongest bonds, judged by their lengths, form layers, and the shortest contact between those is Te–Te at 3.70 Å.", "DFT ends in this structure both from the starting structure and from a learned potential's guess.", "Formation energy: −0.118 eV per atom, from rhombohedral Sb (space group R-3m) and trigonal Te (space group P3_121).", "Magnetism: no moments survive from a start with parallel spins.", "Band gap (rev-vdW-DF2): none, or under 0.05 eV, as the valence and conduction bands touch or nearly do. They are at most 0.01 eV apart, and the search goes no further. The density of states at the Fermi level, averaged over about 0.1 eV, is under 0.02 per eV per atom."]}, "run_times": {"this_calculation": ["VASP, rev-vdW-DF2 single point, 2 runs (5 atoms, 49 k-points, spin-polarised, light settings): 21 to 23 s each on 16 vCPUs (AMD EPYC).", "The learned potential PET-OMat, finite-difference Hessian to precondition DFT's relaxation, 6 runs (5 atoms): 6 to 10 s each on 4 vCPUs (AMD EPYC), summing to 45 s.", "VASP, rev-vdW-DF2 relaxation, 6 runs (5 atoms): from 80 s (64 k-points, 4 steps) to 4.5 min (392 k-points, 4 steps) on 16 vCPUs, summing to 15 min.", "VASP, rev-vdW-DF2 single point with band energies (5 atoms, 338 k-points, bands at 391 k-points): 2.1 min on 16 vCPUs (AMD EPYC).", "Together these used 4.8 vCPU-hours."]}}